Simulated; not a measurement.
{"formula": "InGaBr4", "space_group": "P2/c", "property": "orbital make-up of the electronic states", "method": {"name": "r²SCAN+rVV10, with Löwdin's projections of the states", "program": "our DFT code", "known_error": "In our tests on 61 crystals, our DFT code and VASP agreed within 0.05 eV on a centre and 1 point on a share nine times in ten, but another choice of orbitals often changes a share by 10 to 60% of itself, and typically moves a centre by 0.1 eV, or by 0.3 for an early metal's d and 0.7 for a metal's p."}, "notes": ["Our DFT code projects the states on free atoms' orbitals, made orthogonal by Löwdin's method, and our own script averages over energy, so counts and shares are approximate.", "A shell's centre is the mean energy of the middle 80% of its filled states, over all its element's atoms, and its marks are the means around their 10% and 90% points. Its count includes its share of the bonds, so a formally empty shell has one too.", "Energies are from the valence-band top, and states are counted down to −17 eV. A shell may have gaps between its marks, so its centre is a mean and needn't be a level. Weight in a distant band can pull a mark far out, and the centre too.", "The shares of the highest filled and the lowest empty state are means over any states that are degenerate with them. Those within 0.3 eV can differ, since a flatter band nearby can outweigh that state.", "The rest of the states lies in shells that aren't named, such as most elements' outer s, or in no orbital, as between the atoms.", "These states are calculated without spin–orbit coupling, which would split Br 4p and In 5p.", "The remaining notes are on the crystal's structure and ground state.", "The gap of a halide in r²SCAN+rVV10 is typically 25 to 35% too narrow, by our tests."], "structure": {"cell": {"a": 8.679, "b": 7.332, "c": 13.027, "beta": 106.3}, "sites": [["In", "2e", 0, 0.0888, 0.25], ["In", "2f", 0.5, 0.6211, 0.25], ["Ga", "4g", 0.2843, 0.2127, 0.047], ["Br", "4g", 0.1531, 0.4267, 0.1264], ["Br", "4g", 0.1993, 0.2622, 0.8612], ["Br", "4g", 0.21, 0.0798, 0.5858], ["Br", "4g", 0.4394, 0.2598, 0.3921]], "relaxed_in": "r²SCAN+rVV10", "starting_structure": "a calculated one from the Materials Project"}, "values": {"filled_shells": {"In 5s": {"electrons_per_atom": 2.0, "centre_eV": -2.0, "lower_mark_eV": -4.2, "upper_mark_eV": -0.2}, "In 5p": {"electrons_per_atom": 0.8, "centre_eV": null, "lower_mark_eV": null, "upper_mark_eV": -1.5}, "Ga 4s": {"electrons_per_atom": 0.9, "centre_eV": -7.79, "lower_mark_eV": -15.1, "upper_mark_eV": -6.0}, "Ga 4p": {"electrons_per_atom": 1.6, "centre_eV": null, "lower_mark_eV": null, "upper_mark_eV": -2.8}, "Br 4p": {"electrons_per_atom": 5.3, "centre_eV": -2.24, "lower_mark_eV": -4.3, "upper_mark_eV": -1.1}}, "shares_within_0.3_eV_of_the_valence_band_top_percent": {"Br 4p": 50, "In 5s": 48, "In 5p": 1, "Ga 4p": 1, "the rest": 1}, "shares_within_0.3_eV_of_the_conduction_band_bottom_percent": {"Ga 4s": 37, "Br 4p": 32, "In 5p": 19, "Ga 4p": 1, "the rest": 10}, "shares_of_the_highest_filled_state_percent": {"In 5s": 50, "Br 4p": 49, "In 5p": 1, "the rest": 1}, "shares_of_the_lowest_empty_state_percent": {"Ga 4s": 38, "Br 4p": 31, "In 5p": 19, "Ga 4p": 1, "In 5s": 1, "the rest": 10}}, "ground_state": {"method": "r²SCAN+rVV10", "program": "our DFT code", "energy_above_hull_meV_per_atom": 0, "magnetic_order": "none"}, "notes_on_the_results": {"notes": ["Part of In 5p lies far down, among the s bands, which pull its lower mark down to −14.8 eV, and can pull its centre too, which comes out at −4.16 eV, so neither is given as a value.", "Part of Ga 4p lies far down, among the s bands, which pull its lower mark down to −14.9 eV, and can pull its centre too, which comes out at −6.75 eV, so neither is given as a value."]}, "run_times": {"this_property": ["Our DFT code, r²SCAN+rVV10 single point with density of states (24 atoms, 36 k-points, 280-point k-mesh for the density of states): 67 s on 16 vCPUs (AMD EPYC)."]}}